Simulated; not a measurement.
{"formula": "BaAgCuS2", "space_group": "Cmme", "property": "Bader charges", "method": {"name": "r²SCAN, with Bader's analysis of the density", "program": "our DFT code", "known_error": "In our tests on over 100 crystals, our DFT code's and VASP's mean charges of an element differed by 0.01 e in the median, and by about 0.3 e at most, in perchlorates, where our DFT code's match a calculation with all the electrons."}, "notes": ["A Bader charge is not an oxidation state: in a salt it's usually smaller, and in an alloy it also counts how the atoms share the space.", "Our own script averages the atoms' charges, and gives any maximum of the density on a bond between two like atoms of a non-metal or metalloid to those atoms.", "The remaining notes are on the crystal's structure and ground state.", "r²SCAN puts Cu's and Ag's filled d levels too high, so such a compound's gap is typically 0.6 to 1.1 eV too narrow, and can close."], "structure": {"cell": {"a": 5.902, "b": 13.689, "c": 5.451}, "sites": [["Ag", "4a", 0.25, 0, 0], ["Ba", "4g", 0, 0.25, 0.2448], ["Cu", "4d", 0, 0, 0.5], ["S", "8m", 0, 0.1258, 0.741]], "relaxed_in": "r²SCAN", "starting_structure": "a calculated one from the Alexandria database"}, "values": {"mean_charges_e": {"Ag": 0.33, "Ba": 1.47, "Cu": 0.36, "S": -1.08}, "mean_basin_volumes_Å3": {"Ag": 18.8, "Ba": 25.9, "Cu": 15.3, "S": 25.1}}, "ground_state": {"method": "r²SCAN", "program": "our DFT code", "energy_above_hull_meV_per_atom": 37, "magnetic_order": "none"}, "run_times": {"this_property": ["Our DFT code, r²SCAN single point with Bader charges (10 atoms, 160 k-points): 20 s on 4 vCPUs (AMD EPYC)."]}}